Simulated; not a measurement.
{"formula": "PbTe", "space_group": "Fm-3m", "property": "the electronic permittivity and Born charges in a chosen functional, on the same structure", "method": {"name": "the electrons' response, starting from the crystal as relaxed in r²SCAN+rVV10", "program": "our DFT code", "settings": {"functional": "pbesol"}, "run_in": "PBEsol", "as_run": ["Our DFT code calculated the response to a field by perturbation theory in PBEsol, on the structure from r²SCAN+rVV10."], "by_quantity": ["birefringence: PBEsol, on the structure from r²SCAN+rVV10, of the electrons alone, at long wavelengths; in size", "electronic permittivity: PBEsol, on the structure from r²SCAN+rVV10", "refractive index: PBEsol, on the structure from r²SCAN+rVV10, of the electrons alone, at long wavelengths"], "in_general": "Perturbation theory in the chosen functional, with no U, gives the electrons' response to a uniform field, with local fields and exchange and correlation. The structure and magnetic order stay the ground state's, so a difference between functionals is the electrons' alone. Against about 20 crystals' measurements, the mean permittivity in PBEsol was typically 10% high, in r²SCAN 4% high and in HSE06 2% off, more at narrow gaps. Our DFT code, or in a repeat VASP, gives the permittivity and the Born charges, and our own scripts impose the crystal's symmetry and the charges' sum rule, and take square roots for the indices."}, "notes": ["Our DFT code calculated the response to a field by perturbation theory in PBEsol, on the structure from r²SCAN+rVV10."], "values": {"electronic_permittivity_in_PBEsol": 29.27, "refractive_index_in_PBEsol": 5.41, "birefringence_in_PBEsol": 0}, "structure": {"cell": {"a": 6.492}, "sites": [["Pb", "4a", 0, 0, 0], ["Te", "4b", 0.5, 0.5, 0.5]], "relaxed_in": "r²SCAN+rVV10", "starting_structure": "a measured one from the Crystallography Open Database"}, "notes_on_the_results": {"notes": ["Electronic permittivity ε∞, with the ions held: 29.27. Well below the gap and above the vibrations, the mean gives a refractive index of 5.410.", "Born charges in e, as means over directions: Pb +5.85, Te −5.85."]}, "run_times": {"this_calculation": ["Our DFT code, PBEsol single point (2 atoms, 7×7×7 k-mesh): 3 s on 4 vCPUs (Intel Xeon).", "Our DFT code, PBEsol DFPT permittivity and Born charges with their ground state (2 atoms, 7×7×7 k-mesh, 10×10×10 non-uniform k-mesh for the field's response in a reduced basis): 88 s on 4 vCPUs (Intel Xeon).", "Together these used 6.1 vCPU-minutes."]}}